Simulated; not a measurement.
{"formula": "CaCuGeO4·H2O", "space_group": "P2_1/c", "property": "Bader charges", "method": {"name": "r²SCAN+U (U = 3 eV on Cu), with Bader's analysis of the density", "program": "our DFT code", "known_error": "In our tests on over 100 crystals, our DFT code's and VASP's mean charges of an element differed by 0.01 e in the median, and by about 0.3 e at most, in perchlorates, where our DFT code's match a calculation with all the electrons."}, "notes": ["Sites are numbered by element in the order of the structure's list, and are given only where an element's atoms differ by 0.05 e or more.", "A Bader charge is not an oxidation state: in a salt it's usually smaller, and in an alloy it also counts how the atoms share the space.", "Our own script averages the atoms' charges, and gives any maximum of the density on a bond between two like atoms of a non-metal or metalloid to those atoms.", "The remaining notes are on the crystal's structure and ground state.", "In our tests on ten oxides and oxychlorides of divalent Cu, the gap in r²SCAN with a U missed measured ones by 0.4 eV on average, and was from 1.0 too narrow to 0.4 too wide.", "r²SCAN+U can choose the wrong magnetic order, or give one to a crystal that really has none."], "structure": {"cell": {"a": 5.135, "b": 16.141, "c": 5.492, "beta": 102.71}, "sites": [["Ca", "4e", 0.1498, 0.1773, 0.3408], ["Cu", "2a", 0, 0, 0], ["Cu", "2d", 0.5, 0, 0.5], ["Ge", "4e", 0.4837, 0.1119, 0.9652], ["O", "4e", 0.1397, 0.7083, 0.8729], ["O", "4e", 0.1658, 0.6056, 0.4721], ["O", "4e", 0.3402, 0.0499, 0.1726], ["O", "4e", 0.3373, 0.0861, 0.6559], ["O", "4e", 0.3987, 0.2117, 0.0413], ["H", "4e", 0.138, 0.6678, 0.7383], ["H", "4e", 0.3205, 0.736, 0.907]], "relaxed_in": "r²SCAN+U (U = 3 eV on Cu)", "starting_structure": "a calculated one from the Materials Project"}, "values": {"mean_charges_e": {"Ca": 1.64, "Cu": 1.2, "Ge": 2.43, "O": -1.31, "H": 0.63}, "charges_of_unlike_sites_e": {"O1": -1.32, "O2": -1.29, "O3": -1.27, "O4": -1.29, "O5": -1.36}, "mean_basin_volumes_Å3": {"Ca": 11.8, "Cu": 13.3, "Ge": 7.7, "O": 15.1, "H": 1.5}}, "ground_state": {"method": "r²SCAN+U", "program": "our DFT code", "energy_above_hull_meV_per_atom": 0, "magnetic_order": "antiferromagnetic"}, "run_times": {"this_property": ["Our DFT code, r²SCAN+U single point with Bader charges (80 atoms, 48 k-points, spin-polarised): 5.0 min on 16 vCPUs (AMD EPYC)."]}}